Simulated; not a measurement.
{"material": "amorphous SiO₂/largely crystalline HfO₂ with an oxide layer of 75% La and 25% Dy", "family": "dipole layers between amorphous silica and largely crystalline hafnia", "design": {"dopant": "La", "codopant": "Dy", "share": 25}, "added_cations_1e14_per_cm2": {"Dy": 1.81, "La": 5.44}, "method": "Learned potentials made this structure. NEP89 quenched the two films, and PET-MAD relaxed them, and then, with every mass set to 25 u, melted the middle of the stack at 5000 K, held it at 3200 K for 4.5 ps, cooled it to 1400 K in 9 ps and then to 100 K, and relaxed it. r²SCAN in our DFT code at 500 eV (PAW, Γ point, dipole correction) then relaxed it for up to 12 steps, towards 0.12 eV/Å. Atoms tagged 0 stayed where the potentials put them, and those tagged 2 moved as one body. The undoped stacks' and crystalline oxides' values were calculated beforehand in our DFT code, with the same PAW files. A threshold shift is the vacuum step of a blank, which is the same stack with a layer of HfO₂, less this stack's. The learned potential is poor for open 4f shells, so it melted Y in place of Dy, and only the DFT relaxation tells the two apart. There Dy is trivalent, with its 4f electrons held in the core, so their levels are left out of the gap.", "check_against_measurements": "This method missed its check: for six elements, differences between mean shifts were 0.32 V off, where 0.25 was allowed and predicting no change gives 0.44. That supports a large change's direction, and not its size. The other quantities are unchecked. Measured with Dy alone, in other stacks: about −0.25 V from a 1 nm cap, of which an unknown share reached the interface (Van Elshocht et al., Journal of Vacuum Science and Technology B 27, 209, 2009).", "limits": "There is no silicon channel, gate metal or fixed charge, and the layer was put at the interface by hand. The potentials have no explicit long-range electrostatics. PET-MAD's energies favour large dipoles more than r²SCAN's do, so it probably exaggerates differences between layers. The slab's free faces can set its gap. The melt's height is fixed by an assumed volume for each oxide, which the added thickness mostly repeats.", "note": "This is one small glass. Its step scatters from glass to glass by 0.6 to 1.2 V, depending on the layer, so only the mean of many is a prediction. A state's shares are as our DFT code divides it among the atoms, and another division would give other shares.", "caution": "Some of these results are doubtful; see the notes after them.", "zero_of_the_shifts": "The blank only adds HfO₂ to HfO₂, which should shift nothing, yet its vacuum step lies 0.26 ± 0.05 V from that of the stack with no layer, for an unknown cause. So the zero of these shifts is unsure by about that much, and those from the blank were mostly more negative than the measured ones.", "threshold_shift_of_all_cells_V": {"mean": -0.62, "standard_error": 0.06, "cells": 127, "mean_from_the_stack_with_no_layer": -0.359}, "r2SCAN": {"vacuum_step_hafnia_less_silica_eV": -1.998, "slab_gap_eV": 3.928, "highest_filled_state_shares": {"O": 0.94, "Si": 0.03, "Hf": 0.0, "Dy": 0.01, "La": 0.02}, "lowest_empty_state_shares": {"O": 0.4, "Si": 0.0, "Hf": 0.6, "Dy": 0.0, "La": 0.0}, "threshold_shift_V": 0.38, "largest_force_left_eV_per_angstrom": 0.114, "dopants": {"Dy": {"effective_coordination_number": 5.35, "oxygen_bond_angstrom": 2.264, "share_of_its_oxygens_on_Si": 0.7, "share_of_its_oxygens_on_Hf": 0.3}, "La": {"effective_coordination_number": 6.1, "oxygen_bond_angstrom": 2.466, "share_of_its_oxygens_on_Si": 0.74, "share_of_its_oxygens_on_Hf": 0.41}}, "Si_O_Si_bridges": 37, "oxygens_on_one_Si": 22, "O_O_bonds": 0}, "structure_from_the_learned_potentials": {"cell_angstrom": [10.5, 10.5, 30.0], "elements": "O O O O O O Si Si O Si Si O Si Si O O O Si O O O O O Si O Si O O O O O O Si O O Si Si Si O Si O O O O Si O O O Si O O Si Si Si O Si O O O Si O Si O O O Si O O O Si O O O Hf O Hf O O Hf O O O O O Hf Hf O O O O O O Hf O Hf O O O O Hf O O O O O O Hf Hf Hf Hf O O Hf O O O Hf Hf O O O Hf O O O Hf Hf Hf O Hf O O O Hf Hf O O Hf O O O O O Hf Dy O La La La O O O O O O O La Dy La O O La O O", "tags": "01001011010111000000111110000110010111011001010100001110001000111111111121122112221212221211211211112221111212112222212221212222212112111211211111111111111111111111", "positions_angstrom": [[6.141, 8.973, 7.676], [1.139, 7.159, 15.238], [9.391, 1.949, 9.435], [10.166, 5.298, 6.629], [1.19, 7.83, 10.237], [6.963, 2.756, 8.788], [8.309, 3.205, 9.616], [1.364, 8.439, 16.216], [1.742, 6.793, 5.857], [3.895, 10.342, 10.729], [8.683, 5.002, 7.236], [8.973, 0.318, 11.498], [6.728, 6.654, 11.854], [5.281, 9.499, 16.698], [5.403, 3.307, 6.83], [3.148, 7.397, 8.034], [1.824, 9.548, 8.359], [3.17, 6.574, 6.63], [3.683, 3.306, 8.808], [4.172, 9.455, 9.425], [10.192, 10.471, 13.922], [5.699, 5.366, 11.512], [7.779, 0.866, 13.704], [3.288, 2.767, 10.305], [3.598, 6.697, 10.577], [0.199, 6.823, 6.38], [8.494, 9.266, 6.952], [4.538, 7.1, 5.901], [6.724, 8.22, 5.38], [5.036, 0.254, 11.797], [2.101, 1.265, 13.912], [7.877, 6.436, 7.014], [0.592, 8.653, 8.946], [2.008, 3.447, 11.0], [10.077, 9.801, 9.429], [9.046, 0.423, 9.898], [2.465, 7.686, 11.232], [9.229, 0.959, 12.967], [7.638, 0.006, 9.19], [6.625, 7.571, 14.812], [0.393, 1.288, 16.096], [3.407, 5.007, 6.881], [8.854, 4.558, 8.809], [2.032, 7.158, 12.696], [5.357, 8.448, 6.319], [5.573, 8.839, 15.202], [4.016, 9.436, 6.661], [6.271, 6.398, 15.867], [8.147, 7.855, 6.17], [7.968, 3.675, 6.55], [6.979, 1.038, 6.842], [7.304, 10.127, 7.663], [0.974, 0.556, 14.81], [5.108, 6.163, 10.17], [8.683, 4.816, 15.744], [4.506, 4.257, 7.797], [0.11, 7.644, 7.782], [5.345, 5.358, 8.71], [8.147, 7.963, 15.195], [3.329, 9.028, 8.109], [9.567, 7.525, 5.402], [6.842, 2.643, 7.178], [7.909, 3.318, 11.176], [8.456, 2.329, 16.248], [3.063, 1.131, 10.229], [7.6, 3.587, 15.692], [4.428, 2.968, 11.473], [1.778, 9.632, 15.163], [6.182, 7.402, 10.458], [1.808, 6.27, 14.048], [3.007, 9.221, 11.625], [0.042, 8.939, 17.001], [10.308, 3.554, 24.618], [3.17, 9.147, 19.015], [9.258, 8.227, 20.345], [10.307, 10.244, 23.092], [5.057, 9.126, 22.805], [7.81, 5.602, 18.61], [5.1, 6.374, 20.531], [5.056, 6.404, 22.606], [5.058, 3.875, 22.796], [6.805, 3.555, 24.615], [3.21, 10.386, 20.945], [8.557, 9.13, 22.8], [5.028, 1.286, 20.503], [6.807, 4.993, 23.086], [10.309, 6.36, 24.558], [10.305, 1.111, 24.569], [8.674, 2.986, 19.167], [1.556, 9.125, 22.801], [6.834, 5.134, 20.939], [3.307, 5.141, 20.98], [1.556, 7.652, 24.189], [1.61, 0.008, 18.851], [3.228, 3.786, 19.152], [8.558, 3.88, 22.804], [10.299, 0.372, 20.815], [10.198, 5.956, 17.542], [8.563, 0.169, 18.869], [6.861, 9.321, 19.087], [5.064, 1.154, 22.608], [8.557, 6.407, 22.603], [3.304, 8.8, 24.62], [1.363, 2.82, 19.225], [3.601, 7.619, 20.211], [2.168, 5.46, 18.697], [6.751, 3.861, 19.055], [1.557, 2.406, 24.194], [8.491, 6.445, 20.416], [5.056, 7.654, 24.192], [3.369, 2.43, 20.728], [6.412, 3.703, 16.85], [10.309, 4.991, 23.086], [3.307, 6.358, 24.562], [1.561, 6.402, 22.604], [10.305, 8.802, 24.617], [3.307, 10.239, 23.091], [10.227, 9.332, 19.039], [6.806, 6.361, 24.561], [6.807, 8.803, 24.618], [8.558, 1.159, 22.609], [1.685, 1.239, 20.459], [1.559, 3.872, 22.8], [6.608, 7.674, 20.251], [3.308, 3.552, 24.617], [3.308, 4.99, 23.087], [8.556, 7.657, 24.188], [5.058, 2.407, 24.19], [3.309, 1.11, 24.561], [8.434, 1.414, 20.456], [1.553, 1.152, 22.611], [6.901, 10.479, 20.885], [9.986, 2.366, 12.981], [6.807, 10.245, 23.093], [8.512, 6.594, 16.897], [6.554, 10.4, 17.124], [5.0, 5.15, 18.923], [8.557, 2.406, 24.195], [4.064, 0.015, 16.436], [10.305, 5.517, 20.826], [6.811, 1.112, 24.569], [4.757, 1.894, 14.284], [6.696, 2.502, 20.648], [1.648, 6.368, 20.37], [6.216, 2.242, 12.549], [3.215, 5.643, 14.565], [3.94, 10.241, 13.878], [8.641, 0.025, 15.968], [4.043, 6.016, 16.75], [2.613, 8.133, 17.205], [8.257, 6.318, 12.0], [3.314, 3.658, 17.067], [8.222, 8.314, 17.962], [7.118, 3.576, 14.145], [0.878, 5.011, 13.677], [6.22, 7.384, 13.248], [2.643, 3.411, 13.141], [4.759, 2.166, 16.527], [10.375, 3.644, 17.477], [4.949, 10.272, 19.195], [5.029, 2.528, 18.79], [9.157, 4.501, 12.997], [1.286, 8.168, 19.642], [5.13, 8.309, 17.804]]}, "structure_after_r2SCAN": {"cell_angstrom": [10.5, 10.5, 30.0], "elements": "O O O O O O Si Si O Si Si O Si Si O O O Si O O O O O Si O Si O O O O O O Si O O Si Si Si O Si O O O O Si O O O Si O O Si Si Si O Si O O O Si O Si O O O Si O O O Si O O O Hf O Hf O O Hf O O O O O Hf Hf O O O O O O Hf O Hf O O O O Hf O O O O O O Hf Hf Hf Hf O O Hf O O O Hf Hf O O O Hf O O O Hf Hf Hf O Hf O O O Hf Hf O O Hf O O O O O Hf Dy O La La La O O O O O O O La Dy La O O La O O", "tags": "01001011010111000000111110000110010111011001010100001110001000111111111121122112221212221211211211112221111212112222212221212222212112111211211111111111111111111111", "positions_angstrom": [[6.141, 8.973, 7.676], [1.042, 7.194, 15.103], [9.391, 1.949, 9.435], [10.166, 5.298, 6.629], [1.18, 7.805, 10.209], [6.963, 2.756, 8.788], [8.312, 3.202, 9.595], [1.328, 8.466, 16.065], [1.742, 6.793, 5.857], [3.864, 10.359, 10.697], [8.683, 5.002, 7.236], [8.909, 0.322, 11.472], [6.772, 6.708, 11.736], [5.235, 9.471, 16.558], [5.403, 3.307, 6.83], [3.148, 7.397, 8.034], [1.824, 9.548, 8.359], [3.17, 6.574, 6.63], [3.683, 3.306, 8.808], [4.172, 9.455, 9.425], [10.17, 10.464, 13.853], [5.735, 5.41, 11.472], [7.722, 0.795, 13.684], [3.284, 2.777, 10.293], [3.61, 6.715, 10.561], [0.199, 6.823, 6.38], [8.494, 9.266, 6.952], [4.538, 7.1, 5.901], [6.724, 8.22, 5.38], [5.034, 0.257, 11.73], [2.07, 1.291, 13.748], [7.877, 6.436, 7.014], [0.592, 8.653, 8.946], [2.042, 3.491, 11.016], [10.077, 9.801, 9.429], [9.045, 0.423, 9.883], [2.46, 7.69, 11.19], [9.162, 0.937, 12.942], [7.638, 0.006, 9.19], [6.608, 7.593, 14.662], [0.431, 1.377, 15.959], [3.407, 5.007, 6.881], [8.854, 4.558, 8.809], [1.973, 7.161, 12.626], [5.357, 8.448, 6.319], [5.507, 8.808, 15.069], [4.016, 9.436, 6.661], [6.271, 6.375, 15.667], [8.147, 7.855, 6.17], [7.968, 3.675, 6.55], [6.979, 1.038, 6.842], [7.304, 10.127, 7.663], [0.963, 0.601, 14.678], [5.116, 6.184, 10.139], [8.67, 4.802, 15.574], [4.506, 4.257, 7.797], [0.11, 7.644, 7.782], [5.345, 5.358, 8.71], [8.115, 8.004, 15.081], [3.329, 9.028, 8.109], [9.567, 7.525, 5.402], [6.842, 2.643, 7.178], [7.895, 3.322, 11.141], [8.434, 2.324, 16.116], [3.032, 1.147, 10.214], [7.583, 3.571, 15.537], [4.465, 2.972, 11.41], [1.76, 9.675, 15.045], [6.198, 7.423, 10.343], [1.756, 6.281, 13.968], [2.976, 9.232, 11.585], [0.005, 8.954, 16.853], [10.253, 3.48, 24.402], [3.119, 9.102, 18.843], [9.246, 8.146, 20.204], [10.251, 10.171, 22.876], [5.002, 9.052, 22.589], [7.761, 5.548, 18.404], [5.057, 6.312, 20.327], [5.001, 6.33, 22.39], [5.002, 3.801, 22.58], [6.75, 3.481, 24.399], [3.151, 10.322, 20.746], [8.501, 9.056, 22.583], [4.984, 1.236, 20.296], [6.751, 4.919, 22.87], [10.254, 6.287, 24.341], [10.249, 1.037, 24.353], [8.646, 2.938, 18.994], [1.5, 9.051, 22.584], [6.79, 5.06, 20.731], [3.254, 5.066, 20.769], [1.501, 7.578, 23.973], [1.568, -0.038, 18.659], [3.186, 3.724, 18.937], [8.502, 3.806, 22.587], [10.255, 0.3, 20.622], [10.164, 5.945, 17.417], [8.525, 0.117, 18.68], [6.823, 9.252, 18.921], [5.009, 1.08, 22.392], [8.501, 6.333, 22.387], [3.248, 8.727, 24.403], [1.325, 2.771, 19.019], [3.558, 7.54, 19.998], [2.15, 5.41, 18.481], [6.727, 3.806, 18.873], [1.501, 2.332, 23.978], [8.46, 6.375, 20.198], [5.001, 7.58, 23.976], [3.322, 2.364, 20.519], [6.387, 3.69, 16.682], [10.254, 4.917, 22.87], [3.252, 6.284, 24.345], [1.506, 6.328, 22.387], [10.25, 8.728, 24.4], [3.251, 10.165, 22.875], [10.18, 9.269, 18.896], [6.751, 6.287, 24.344], [6.752, 8.729, 24.402], [8.502, 1.085, 22.392], [1.635, 1.189, 20.247], [1.503, 3.798, 22.583], [6.573, 7.598, 20.071], [3.253, 3.478, 24.4], [3.252, 4.917, 22.87], [8.501, 7.583, 23.972], [5.003, 2.333, 23.974], [3.254, 1.036, 24.344], [8.395, 1.36, 20.251], [1.498, 1.078, 22.395], [6.857, 10.416, 20.689], [9.874, 2.358, 12.986], [6.752, 10.171, 22.877], [8.5, 6.571, 16.724], [6.521, 10.352, 16.977], [4.968, 5.088, 18.733], [8.502, 2.333, 23.979], [4.034, 0.004, 16.308], [10.262, 5.43, 20.628], [6.756, 1.038, 24.352], [4.726, 1.917, 14.154], [6.658, 2.43, 20.459], [1.598, 6.298, 20.142], [6.242, 2.206, 12.434], [3.204, 5.736, 14.466], [3.902, 10.254, 13.772], [8.629, -0.002, 15.88], [4.068, 6.01, 16.603], [2.587, 8.12, 17.026], [8.299, 6.378, 11.893], [3.299, 3.61, 16.86], [8.213, 8.249, 17.85], [7.088, 3.558, 14.005], [0.883, 4.965, 13.672], [6.246, 7.481, 13.092], [2.776, 3.456, 13.137], [4.767, 2.138, 16.362], [10.36, 3.59, 17.253], [4.901, 10.213, 19.014], [5.001, 2.479, 18.608], [9.169, 4.522, 12.876], [1.254, 8.114, 19.457], [5.111, 8.254, 17.637]]}, "notes_on_the_results": {"known_limit": "Where our DFT code holds a lanthanide's 4f shell in the core, it uses pslibrary's PAW files with an added f projector. That projector was set by agreement with VASP, so a repeat in VASP isn't wholly independent. "}, "run_times": ["melt and quench of 2 cells with the learned potential PET-MAD, 64 runs (164 atoms): 2,838 to 6,521 s each on 4 vCPUs (AMD EPYC, Intel Xeon).", "r²SCAN relaxation in our DFT code, 127 runs (164 atoms): 148 to 838 s each on 16 vCPUs (AMD EPYC, Intel Xeon).", "HSE06 single point in our DFT code, 4 runs (164 atoms): 502 to 893 s each on 16 vCPUs (AMD EPYC, Intel Xeon)."]}